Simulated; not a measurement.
{"formula": "RbScVBr6", "space_group": "P-31c", "property": "refractive index and optical absorption", "method": {"name": "r²SCAN+U+rVV10 by independent particles, moved to HSE06's gap, without excitons, local fields, phonons or spin–orbit coupling", "program": "dft", "known_error": "We have no test on magnets, and in our tests on 54 other crystals with direct gaps over 1.2 eV, it missed the refractive index measured below the gap by 3% on average."}, "notes": ["In a magnet one shift for all transitions is crude, and those within an ion's own shell, which colour many such crystals, are missing.", "The onsets share the error of HSE06's gap. In our tests on 44 magnetic insulators of 3d metals, HSE06 missed the measured gap, mostly an edge of absorption, by 0.7 eV on average, and was usually too wide.", "The remaining notes are on the crystal's structure and ground state.", "In our tests on five chlorides and bromides, the gap in r²SCAN with a U was up to 1.5 eV too narrow.", "r²SCAN+U+rVV10 can choose the wrong magnetic order, or give one to a crystal that really has none."], "caution": "The crystal's structure or ground state is in some doubt; see the notes after the results.", "structure": {"cell": {"a": 6.788, "c": 15.26}, "sites": [["Rb", "2b", 0, 0, 0], ["Sc", "2c", "1/3", "2/3", 0.25], ["V", "2d", "2/3", "1/3", 0.25], ["Br", "12i", 0.0003, 0.3637, 0.6503]], "relaxed_in": "r²SCAN+U+rVV10 (U = 1 eV on V)", "starting_structure": "a calculated one from the Alexandria database"}, "values": {"refractive_index_at_long_wavelengths": 1.8, "electronic_permittivity": 3.22, "refractive_index_at_589_nm": 1.84, "refractive_index_at_589_nm_by_polarisation": {"across c": 1.86, "along c": 1.81}, "birefringence_at_long_wavelengths": 0.031, "birefringence_at_589_nm": 0.042, "abbe_number": 22, "onset_of_direct_absorption_at_1_per_μm_eV": 3.31, "onset_above_band_gap_eV": 0.06, "onset_of_direct_absorption_at_10_per_μm_eV": 3.42, "direct_absorption_at_589_nm_per_μm": 0, "efficiency_of_an_ideal_solar_cell_0.5_μm_thick_by_direct_absorption_percent": 1.3}, "ground_state": {"method": "r²SCAN+U+rVV10", "program": "dft", "energy_above_hull_meV_per_atom": 35, "magnetic_order": "ferromagnetic", "kind_of_order_is_decided_in_this_method": false}, "notes_on_the_results": {"notes": ["Every transition is moved up by 1.07 eV, which makes the least direct gap 3.30 eV, as in HSE06. The band gap in HSE06 is 3.25 eV, and without a phonon or the flip of a spin nothing is absorbed between the two.", "The transition across r²SCAN+U+rVV10's least direct gap, at Γ, is weak: its Kane energy 2|p|²/m is 0.01 eV, as a mean over polarisations (0.02 across c and 0.00 along c). Several states lie at each end, and the Kane energy is summed over those at one end. The first transition at that point whose mean Kane energy is 1 eV or more lies 1.70 eV higher.", "The polarisations' onsets lie close together: their spread, from where one reaches 1 per μm to where all do, is 0.01 eV.", "Up to 10 eV, the mean ε₂, smoothed by 0.1 eV, has peaks of 0.62 at 3.4 eV, 2.3 at 5.2 eV, 3.2 at 6.4 eV and 3.1 at 8.1 eV.", "The remaining notes are on the crystal's structure and ground state.", "The magnetic order is undecided, since the lowest states are too close to rank with confidence."]}, "run_times": {"this_property": ["HSE06 single point with band energies (18 atoms, 12 k-points, bands at 2 k-points, spin-polarised): 57 s on 16 vCPUs (Intel Xeon).", "r²SCAN+U+rVV10 single point with independent-particle optics (18 atoms, 75 k-points, 203 bands, k·p interpolation between the k-points, spin-polarised): 90 s on 16 vCPUs (Intel Xeon).", "r²SCAN+U+rVV10 single point with independent-particle optics (18 atoms, 75 k-points, 1 k-point for the optics, 56 empty bands, spin-polarised): 91 s on 16 vCPUs (Intel Xeon).", "Together these used 63 vCPU-minutes."]}}